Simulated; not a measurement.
{"subject": "A step of wet etching: the Si–N bond of Si(OH)₃–NHBH₂, attacked in water by H₃O⁺ (hydrolysis), with 3 further water molecules", "context": "The cluster is a free molecule that stands for one site of SiBN, with no lattice to hold it. The etchant is met in acid baths. Clusters and etchants are crossed systematically, so this needn't be a workable etch, and one step's rate isn't a film's etch rate.", "cluster_smiles": "B[NH:2][Si:1](O)(O)O", "etchant_smiles": "[OH3+:3]", "numbered_atoms": "1 is the centre, 2 leaves it, and 3 or an atom like it attacks. Protons on N, O, S and halogens are free to move, so the names are of the starting forms.", "total_charge": 1, "method": {"search": "A learned potential (OrbMol-v2), with a correction for the solvent that we fitted to DFT, searched at random for the complexes, intermediates and saddles, with protons passing directly or by way of the other molecules. It kept only paths on which the named etchant breaks the named bond, though a water may bind the centre too, and which leave the cluster's other bonds whole. So an attack by another of the molecules, on another bond or on a capping group may be faster. Most of that search ran on a quicker network that we taught to copy the potential, which then refined the lowest. All structures are closed shells, so no path by way of radicals, or of the solid's own electrons and holes, was searched.", "structures_and_vibrations": "B3LYP-D4 in PySCF, in a C-PCM continuum of water with SMD's radii (but at least 2 Å for metals), then converged the lowest candidates, followed each saddle downhill to both its ends by relaxations in short steps, and gave the vibrations, by differences of its forces. Its basis is def2-SVP on H to F, and def2-TZVP on heavier atoms without the main groups' f functions, with diffuse functions on N, chalcogens and halogens. Every structure, vibration and energy here is from DFT or beyond. ", "energies": "Final energies are single points by PySCF, in the def2-TZVPD basis with density fitting, in SMD's continuum of water at 25 °C, with SMD18's radii for Br and I and at least 2 Å for each metal. Elements past Kr have def2's scalar-relativistic core potentials, and there is no other relativity, no spin–orbit coupling and no counterpoise correction. The second continuum is C-PCM, with 1.2 times the van der Waals radii (1.32 Å for H, and at least 2.4 Å for metals) and no surface tensions. The values in a vacuum are on the same structures. There most ions with two or more negative charges don't bind their last electrons, which only the basis holds in. CCSD(T) is a composite estimate of its basis limit in a vacuum, with ωB97M-V's solvation energy added: Hartree–Fock in quadruple zeta, MP2's correlation extrapolated from triple and quadruple zeta (both by PySCF), and Psi4's DLPNO-CCSD(T) less its local MP2 in triple zeta, with its normal cut-offs, but for a tight one on pairs and looser ones on triples. The bases are jun-cc-pV(n+d)Z for H, B to F and Al to Cl, cc-pwCVnZ for the d block, and aug-cc-pwCVnZ less its highest diffuse shell for the heavier p block, with core potentials from Cu on. The d block's outer cores and the heavier p block's d shells are correlated, and other cores are frozen. On 14 small reactions of ours, the local approximation was 0.014 eV (0.6% of their mean size) from canonical CCSD(T) on average, and at most 0.04 eV (3%), and bound every complex a little too weakly.", "charges_and_bond_orders": "Charges, Wiberg's bond orders (both in intrinsic atomic orbitals) and frontier levels are ωB97M-V's in SMD. Atoms are numbered by their lines in that point's own structure, and angles are in degrees.", "free_energies": "A free energy adds to each method's energy the zero-point and thermal terms of a rigid rotor and harmonic oscillator, with Grimme's free-rotor entropy for soft modes, at 1 mol/L. Each state is the lowest arrangement that was found for it, with no symmetry number or entropy of conformers, so values are for one bond. Changes of conformer and of hydrogen bonds, the moves of protons away from an intermediate's centre or within the reactants' and products' complexes, and a metal's uptake of water are all taken to be fast.", "barriers_and_rates": "The barrier is the largest rise in free energy along the path, from the separate reactants, their complex, or any intermediate that is reached before that rise's top. B3LYP-D4, with estimated thermal terms, judges which minima off the path are so reached. But where such a minimum seemed deep enough to raise the barrier, and its way in lay within about 30 kJ/mol of that top, ωB97M-V at 25 °C settles it for all methods. Every method's barrier is along the path that is lowest by ωB97M-V, which needn't be its own lowest. Rates are Eyring's, with no tunnelling or recrossing. The continuum is that of pure water at 25 °C at every temperature, which is a rough stand-in for a hot or concentrated bath, and its own entropy is counted in the energy. Bringing molecules together costs a gas's entropy here, so a barrier from the separate reactants probably grows too fast with temperature, by roughly 15 kJ/mol in 100 K, and these rates give no reliable activation energy."}, "known_errors": "These calculations missed their check against measurements, in every method. On 31 measured rates of molecules in water, ωB97M-V's barriers are 13 kJ/mol (17%) off on average, which is over a hundredfold in rate. It orders 49 of 53 clearly different pairs of molecules' rates rightly, but its differences are about as far off as the measured ones are large. Against 19 etch rates of Si, Ge and their compounds, each taken as one site's barrier, it's 27 kJ/mol (30%) off, and orders only 16 of 21 clear pairs rightly, so it doesn't predict selectivities. Its 22 activation energies are 30 kJ/mol (51%) too low on average. No molecule tested an oxidation, fluoride's attack on Si, or any bond of Si or Ge but Si–O, and nothing tested HfO₂, ZrO₂, a low-k film or any III–V compound but AlN. For Si–N bonds, ωB97M-V's barriers are 38 kJ/mol (40%) too low on average against six etch rates of silicon nitride, and they wrongly make it faster than silica in dilute HF. H₃O⁺ has to stay beside the bond, and one of its own few waters attacks, so its barrier is probably higher than in a bath. Water's own path also runs in such a bath, so a barrier above water's doesn't mean that this etchant slows the step. In our own tests, three new searches in place of the one, with an earlier and less thorough way of following them up, moved 102 barriers by 4 kJ/mol (6%) on average, 13 of them by over 10, and by at most 26. Converging and vibrating the structures again in a triple-zeta basis on every atom moved 21 smaller cases' barriers by 1.2 kJ/mol (1.4%) on average, and by at most 4. The forces leave out the grid's response. Adding it, on a finer grid, moved 34 structures' free energies by 0.3 kJ/mol on average (0.4% of a typical barrier), and by at most 3.", "separate_reactants": {"about": "The zero of every level is the cluster alone at 1 mol/L, and the etchant together with its waters at 1 mol/L, each in the continuum.", "cluster": {"centre": "Si3", "centre's_charge": 1.93, "centre's_neighbours": [{"atoms": "Si3–N2", "group": "NH(B), which leaves", "length_ang": 1.727, "bond_order": 0.69, "charge": -0.98, "hydrogen_bonds_accepted": 0}, {"atoms": "Si3–O4", "group": "OH", "length_ang": 1.638, "bond_order": 0.76, "charge": -0.91, "hydrogen_bonds_accepted": 0, "angle_from_the_leaving_atom": 103}, {"atoms": "Si3–O5", "group": "OH", "length_ang": 1.637, "bond_order": 0.75, "charge": -0.91, "hydrogen_bonds_accepted": 0, "angle_from_the_leaving_atom": 113}, {"atoms": "Si3–O6", "group": "OH", "length_ang": 1.637, "bond_order": 0.75, "charge": -0.91, "hydrogen_bonds_accepted": 0, "angle_from_the_leaving_atom": 114}], "highest_filled_eV": -10.914, "lowest_empty_eV": 0.656}, "etchant_with_its_waters": {"molecules": "H₃O⁺ + 3 H₂O", "highest_filled_eV": -12.24, "imaginary_modes_counted_as_real_per_cm": ["30i"]}}, "mechanism": "associative: the centre takes a new group, and the bond breaks afterwards", "lowest_path_found": [{"point": "the reactants' complex", "molecules": "BSiH₆NO₃ + H₃O⁺ + 3 H₂O", "energy_without_thermal_terms_by_ωB97M-V_kJ_per_mol": -39.0, "centre": "Si3", "centre's_charge": 1.93, "centre's_neighbours": [{"atoms": "Si3–N2", "group": "NH(B), which leaves", "length_ang": 1.725, "bond_order": 0.71, "charge": -0.98, "hydrogen_bonds_accepted": 0}, {"atoms": "Si3–O4", "group": "OH", "length_ang": 1.649, "bond_order": 0.72, "charge": -0.88, "hydrogen_bonds_accepted": 1, "angle_from_the_leaving_atom": 111}, {"atoms": "Si3–O5", "group": "OH", "length_ang": 1.617, "bond_order": 0.81, "charge": -0.92, "hydrogen_bonds_accepted": 0, "angle_from_the_leaving_atom": 106}, {"atoms": "Si3–O6", "group": "OH", "length_ang": 1.647, "bond_order": 0.71, "charge": -0.88, "hydrogen_bonds_accepted": 1, "angle_from_the_leaving_atom": 113}]}, {"point": "saddle 1", "what": "Between the two ends of its descents, Si3–O9 forms.", "unstable_mode_per_cm": "98i", "that_mode_mostly_changes": ["Si3–O9"], "free_energy_at_25_C_kJ_per_mol": {"ωB97M-V": 91.2, "PBE0-D3(BJ)": 95.5, "r²SCAN-D4": 92.6, "LC-ωPBE-D3(BJ)": 95.4, "CCSD(T)": 90.4, "ωB97M-V in C-PCM": 88.6}, "centre": "Si3", "centre's_charge": 1.93, "centre's_neighbours": [{"atoms": "Si3–N2", "group": "NH₂(B), which leaves", "length_ang": 1.853, "bond_order": 0.5, "charge": -0.86, "hydrogen_bonds_accepted": 0}, {"atoms": "Si3–O4", "group": "OH", "length_ang": 1.617, "bond_order": 0.79, "charge": -0.89, "hydrogen_bonds_accepted": 0, "angle_from_the_leaving_atom": 101}, {"atoms": "Si3–O5", "group": "OH", "length_ang": 1.622, "bond_order": 0.79, "charge": -0.9, "hydrogen_bonds_accepted": 0, "angle_from_the_leaving_atom": 99}, {"atoms": "Si3–O6", "group": "OH", "length_ang": 1.606, "bond_order": 0.83, "charge": -0.92, "hydrogen_bonds_accepted": 0, "angle_from_the_leaving_atom": 106}, {"atoms": "Si3–O9", "group": "OH₂", "length_ang": 2.896, "bond_order": 0.06, "charge": -0.8, "hydrogen_bonds_accepted": 0, "angle_from_the_leaving_atom": 170}]}, {"point": "intermediate 1", "what": "an adduct", "molecules": "BSiH₉NO₄⁺ + 3 H₂O", "free_energy_at_25_C_kJ_per_mol": {"ωB97M-V": 70.6, "PBE0-D3(BJ)": 75.4, "r²SCAN-D4": 69.8, "LC-ωPBE-D3(BJ)": 71.9, "CCSD(T)": 72.0, "ωB97M-V in C-PCM": 69.1}, "energy_without_thermal_terms_by_ωB97M-V_kJ_per_mol": 3.4, "centre": "Si3", "centre's_charge": 1.88, "centre's_neighbours": [{"atoms": "Si3–N2", "group": "NH₂(B), which leaves", "length_ang": 1.987, "bond_order": 0.38, "charge": -0.83, "hydrogen_bonds_accepted": 0}, {"atoms": "Si3–O4", "group": "OH", "length_ang": 1.647, "bond_order": 0.73, "charge": -0.9, "hydrogen_bonds_accepted": 0, "angle_from_the_leaving_atom": 90}, {"atoms": "Si3–O5", "group": "OH", "length_ang": 1.648, "bond_order": 0.73, "charge": -0.9, "hydrogen_bonds_accepted": 0, "angle_from_the_leaving_atom": 88}, {"atoms": "Si3–O6", "group": "OH", "length_ang": 1.651, "bond_order": 0.74, "charge": -0.91, "hydrogen_bonds_accepted": 0, "angle_from_the_leaving_atom": 87}, {"atoms": "Si3–O9", "group": "OH₂", "length_ang": 1.892, "bond_order": 0.43, "charge": -0.71, "hydrogen_bonds_accepted": 0, "angle_from_the_leaving_atom": 177}]}, {"point": "saddle 2", "what": "Between the two ends of its descents, Si3–N2 breaks, H20 moves from O8 to O7 and H22 moves from O9 to O8.", "unstable_mode_per_cm": "590i", "that_mode_mostly_changes": ["O9–H22", "O8–H22"], "free_energy_at_25_C_kJ_per_mol": {"ωB97M-V": 70.7, "PBE0-D3(BJ)": 72.5, "r²SCAN-D4": 64.6, "LC-ωPBE-D3(BJ)": 70.7, "CCSD(T)": 75.0, "ωB97M-V in C-PCM": 70.3}, "energy_without_thermal_terms_by_ωB97M-V_kJ_per_mol": 7.4, "centre": "Si3", "centre's_charge": 1.88, "centre's_neighbours": [{"atoms": "Si3–N2", "group": "NH₂(B), which leaves", "length_ang": 2.068, "bond_order": 0.33, "charge": -0.82, "hydrogen_bonds_accepted": 0}, {"atoms": "Si3–O4", "group": "OH", "length_ang": 1.653, "bond_order": 0.73, "charge": -0.9, "hydrogen_bonds_accepted": 0, "angle_from_the_leaving_atom": 88}, {"atoms": "Si3–O5", "group": "OH", "length_ang": 1.654, "bond_order": 0.72, "charge": -0.91, "hydrogen_bonds_accepted": 0, "angle_from_the_leaving_atom": 85}, {"atoms": "Si3–O6", "group": "OH", "length_ang": 1.658, "bond_order": 0.73, "charge": -0.91, "hydrogen_bonds_accepted": 0, "angle_from_the_leaving_atom": 84}, {"atoms": "Si3–O9", "group": "OH", "length_ang": 1.804, "bond_order": 0.51, "charge": -0.78, "hydrogen_bonds_accepted": 1, "angle_from_the_leaving_atom": 176}], "other_changing_bonds": [{"atoms": "O8–H22", "length_ang": 1.197, "bond_order": 0.43}, {"atoms": "O9–H22", "length_ang": 1.221, "bond_order": 0.41}]}, {"point": "the products' complex", "molecules": "SiH₄O₄ + BH₄N + H₃O⁺ + 2 H₂O", "free_energy_at_25_C_kJ_per_mol": {"ωB97M-V": -0.9}, "energy_without_thermal_terms_by_ωB97M-V_kJ_per_mol": -66.8, "centre": "Si3", "centre's_charge": 1.96, "centre's_neighbours": [{"atoms": "Si3–N2", "group": "NH₂(B), which leaves", "length_ang": 4.065, "bond_order": 0, "charge": -0.77, "hydrogen_bonds_accepted": 0}, {"atoms": "Si3–O4", "group": "OH", "length_ang": 1.649, "bond_order": 0.71, "charge": -0.88, "hydrogen_bonds_accepted": 2}, {"atoms": "Si3–O5", "group": "OH", "length_ang": 1.617, "bond_order": 0.79, "charge": -0.92, "hydrogen_bonds_accepted": 0}, {"atoms": "Si3–O6", "group": "OH", "length_ang": 1.626, "bond_order": 0.78, "charge": -0.9, "hydrogen_bonds_accepted": 0}, {"atoms": "Si3–O9", "group": "OH", "length_ang": 1.651, "bond_order": 0.7, "charge": -0.87, "hydrogen_bonds_accepted": 1}]}], "barrier": {"range_over_the_methods_kJ_per_mol": 6.9, "that_range_as_percent_of_ωB97M-V's_barrier": 8, "by_ωB97M-V_it_runs": "from the separate reactants to saddle 1", "its_parts_by_ωB97M-V_kJ_per_mol": {"energy_in_a_vacuum": -16.4, "the_continuum": 46.5, "zero_point_energy": 9.1, "thermal_enthalpy": -0.3, "minus_T_times_entropy": 52.4}, "the_same_rise_by_the_structures'_B3LYP-D4_kJ_per_mol": 92.1}, "rates": [{"celsius": 25, "barrier_by_ωB97M-V_kJ_per_mol": 91.2, "log10_of_the_rate_per_second_with_1_mol_per_L_of_etchant": {"ωB97M-V": -3.2, "PBE0-D3(BJ)": -3.9, "r²SCAN-D4": -3.4, "LC-ωPBE-D3(BJ)": -3.9, "CCSD(T)": -3.1}, "log10_of_the_dilute_rate_constant_from_the_separate_reactants_by_ωB97M-V_L_per_mol_s": -3.2}, {"celsius": 80, "barrier_by_ωB97M-V_kJ_per_mol": 100.6, "log10_of_the_rate_per_second_with_1_mol_per_L_of_etchant": {"ωB97M-V": -2.0, "PBE0-D3(BJ)": -2.6, "r²SCAN-D4": -2.2, "LC-ωPBE-D3(BJ)": -2.6, "CCSD(T)": -1.9, "ωB97M-V in C-PCM": -1.6}}, {"celsius": 160, "barrier_by_ωB97M-V_kJ_per_mol": 114.1, "log10_of_the_rate_per_second_with_1_mol_per_L_of_etchant": {"ωB97M-V": -0.8, "PBE0-D3(BJ)": -1.3, "r²SCAN-D4": -1.0, "LC-ωPBE-D3(BJ)": -1.3, "CCSD(T)": -0.7, "ωB97M-V in C-PCM": -0.5}}], "net_reaction": {"about": "That bond's reaction with the neutral reagent, between separate molecules in the continuum with no explicit water, each at 1 mol/L but for water, which is pure. Against eight measured equilibria, ωB97M-V's net reactions are 28 kJ/mol (109%) too favourable for the four in which HF replaces a borate's OH, and 6 (47%) off on average for the rest.", "smiles": "BN[Si](O)(O)O + O >> BN + O[Si](O)(O)O", "free_energy_at_25_C_kJ_per_mol": {"ωB97M-V": -57.4, "PBE0-D3(BJ)": -55.7, "r²SCAN-D4": -60.5, "LC-ωPBE-D3(BJ)": -55.7, "CCSD(T)": -55.9, "ωB97M-V in C-PCM": -61.4}, "energy_without_thermal_terms_by_ωB97M-V_kJ_per_mol": -45.7}, "other_saddles_or_held_points": {"about": "These are the structures' own B3LYP-D4 energies, with no thermal terms, above the reactants' complex. None is on the paths above.", "list": [{"between": ["the products' complex", "a side reaction's product"], "is_a_saddle": true, "energy_kJ_per_mol": 62.1, "changing_bonds_ang": ["B–O 2.37", "N–Si 2.37", "O–H 1.44", "O–H 1.06"]}, {"between": ["the reactants' complex", "a side reaction's product"], "is_a_saddle": true, "energy_kJ_per_mol": 78.8, "changing_bonds_ang": ["Si–O 2.35"]}, {"between": ["intermediate 1", "a side reaction's product"], "is_a_saddle": true, "energy_kJ_per_mol": 89.6, "changing_bonds_ang": ["Si–O 2.40"]}]}, "starts_in_the_search": 7629, "series": ["Si(OH)₃ bound to N, in which what changes is the group that leaves", "Si(OH)₃–NHBH₂ with each etchant"], "structures_ang": {"the separate cluster": ["B -0.529 1.111 1.648", "N 0.400 0.400 0.871", "Si 0.089 -0.394 -0.631", "O 1.532 -1.084 -0.985", "O -1.148 -1.463 -0.547", "O -0.454 0.610 -1.805", "H -0.183 1.625 2.686", "H -1.674 1.200 1.268", "H 1.357 0.346 1.222", "H 1.635 -1.573 -1.815", "H -1.106 -2.162 0.122", "H 0.081 1.384 -2.036"], "the reactants' complex": ["B -3.036 2.504 0.944", "N -2.364 1.940 -0.152", "Si -1.036 0.841 -0.075", "O -1.399 -0.462 0.868", "O -0.668 0.472 -1.606", "O 0.295 1.497 0.639", "O 2.866 0.698 0.126", "O 0.569 -2.185 1.722", "O 2.261 -1.760 -0.138", "O 0.758 -1.750 -2.295", "H -2.682 2.213 2.064", "H -3.952 3.271 0.766", "H -2.676 2.209 -1.086", "H -2.254 -0.905 0.749", "H -0.145 -0.330 -1.846", "H 0.244 1.770 1.569", "H 1.972 1.091 0.272", "H 2.555 -0.770 -0.053", "H 3.202 1.104 -0.688", "H 0.890 -1.913 2.596", "H -0.174 -1.573 1.506", "H 1.719 -1.820 -0.986", "H 1.605 -1.945 0.642", "H 0.201 -2.538 -2.410", "H 1.248 -1.656 -3.129"], "saddle 1": ["B -1.071 2.991 1.033", "N -0.029 2.160 0.368", "Si 0.204 0.456 1.055", "O 0.436 0.789 2.621", "O -1.223 -0.184 0.626", "O 1.524 -0.119 0.341", "O 0.965 -1.009 -2.095", "O 0.189 -3.299 -0.622", "O 0.105 -2.298 1.948", "O -0.595 1.288 -2.262", "H -0.714 3.855 1.780", "H -2.214 2.728 0.798", "H 0.886 2.631 0.371", "H 0.618 0.070 3.245", "H -1.344 -1.103 0.929", "H 1.440 -0.487 -0.584", "H 0.389 -0.249 -2.350", "H 1.651 -1.070 -2.777", "H -0.287 1.972 -0.638", "H 0.445 -2.542 -1.193", "H 0.826 -3.999 -0.832", "H -0.472 -2.845 2.501", "H 0.174 -2.774 1.086", "H -1.543 1.117 -2.388", "H -0.360 1.919 -2.962"], "intermediate 1": ["B -1.312 2.637 1.215", "N -0.151 2.037 0.557", "Si 0.225 0.170 1.123", "O 0.241 0.660 2.696", "O -1.197 -0.271 0.418", "O 1.615 0.279 0.239", "O 0.104 -1.459 -2.531", "O 0.546 -3.105 -0.448", "O 0.550 -1.634 1.591", "O -0.367 1.312 -2.276", "H -1.138 3.340 2.172", "H -2.404 2.395 0.781", "H 0.716 2.554 0.732", "H 0.356 -0.010 3.386", "H -1.485 -1.192 0.496", "H 2.174 -0.509 0.178", "H -0.028 -0.491 -2.407", "H 0.772 -1.535 -3.229", "H -0.271 1.917 -0.467", "H 0.378 -2.505 -1.227", "H -0.186 -3.742 -0.442", "H 0.556 -2.299 0.780", "H 1.316 -1.843 2.154", "H -1.247 1.485 -2.648", "H 0.239 1.813 -2.844"], "saddle 2": ["B -1.263 2.672 1.267", "N -0.129 2.087 0.576", "Si 0.242 0.133 1.143", "O 0.226 0.657 2.711", "O -1.192 -0.216 0.396", "O 1.638 0.331 0.271", "O 0.652 -1.394 -2.453", "O 0.521 -3.027 -0.434", "O 0.531 -1.607 1.521", "O -0.428 1.181 -2.277", "H -1.067 3.351 2.239", "H -2.369 2.446 0.858", "H 0.756 2.572 0.742", "H 0.325 -0.020 3.397", "H -1.488 -1.137 0.435", "H 2.203 -0.452 0.190", "H 0.245 -0.497 -2.377", "H 0.316 -1.761 -3.286", "H -0.260 1.947 -0.439", "H 0.527 -2.408 -1.243", "H -0.307 -3.536 -0.471", "H 0.529 -2.360 0.559", "H 1.280 -1.833 2.096", "H -1.386 1.126 -2.422", "H -0.105 1.744 -2.998"], "the products' complex": ["B -2.277 2.165 1.515", "N -2.037 0.948 2.133", "Si 1.629 0.444 0.450", "O 0.652 -0.532 1.351", "O 2.690 -0.349 -0.479", "O 2.534 1.422 1.382", "O -1.385 -1.835 -0.117", "O -0.599 -0.578 -2.156", "O 0.579 1.231 -0.550", "O 1.676 -1.738 -2.664", "H -1.469 2.616 0.731", "H -3.287 2.783 1.759", "H -2.680 0.533 2.803", "H 1.033 -1.050 2.078", "H 2.378 -0.877 -1.250", "H 2.130 1.890 2.128", "H -2.262 -1.557 0.193", "H -1.008 -1.138 -1.369", "H -1.203 0.385 1.969", "H 0.224 -1.084 -2.470", "H -0.235 0.236 -1.702", "H -0.121 1.785 -0.156", "H -0.747 -1.458 0.531", "H 2.102 -1.535 -3.514", "H 1.684 -2.708 -2.594"]}, "run_times": ["search by a learned potential (OrbMol-v2) plus a model of solvation (25 atoms): 923 s on 32 vCPUs (AMD EPYC).", "convergence of saddles, with the descents to their ends, by B3LYP-D4 in C-PCM water, in PySCF, 3 runs (25 atoms): 857 to 1,758 s each on 8 vCPUs (AMD EPYC, Intel Xeon).", "relaxation of the lowest candidates by B3LYP-D4 in C-PCM water, in PySCF, 4 runs (25 atoms): 75 to 392 s each on 8 vCPUs (AMD EPYC).", "vibrations by B3LYP-D4 in C-PCM water, in PySCF, 5 runs (25 atoms): 517 to 861 s each on 16 vCPUs (AMD EPYC, Intel Xeon).", "search by a learned potential (OrbMol-v2) plus a model of solvation, 2 runs (12 to 13 atoms): 90 to 310 s each on 16 vCPUs (AMD EPYC).", "relaxation of the lowest candidates by B3LYP-D4 in C-PCM water, in PySCF, 5 runs (3 to 13 atoms): 17 to 150 s each on 4 vCPUs (AMD EPYC).", "vibrations by B3LYP-D4 in C-PCM water, in PySCF, 5 runs (3 to 13 atoms): 7 to 208 s each on 4 vCPUs (AMD EPYC, Intel Xeon).", "search by a learned potential (OrbMol-v2) plus a model of solvation, 3 runs (3 to 9 atoms): 10 to 208 s each on 4 vCPUs (AMD EPYC, Intel Xeon).", "def2-TZVPD single points in PySCF, in four functionals in SMD water, and in ωB97M-V also in C-PCM and a vacuum, 10 runs (3 to 25 atoms): 18 to 726 s each on 4 vCPUs (AMD EPYC, Intel Xeon)."]}